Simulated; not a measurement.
{"formula": "YbP", "space_group": "Fm-3m", "property": "the elastic constants, and the bulk, shear and Young's moduli", "method": {"name": "small strains, starting from the crystal as relaxed in AM05", "program": "VASP 6.6.1", "run_in": "AM05", "as_run": ["VASP strained the relaxed crystal, in AM05."], "in_general": "The cell is strained slightly along each independent direction, its atoms are relaxed, and the elastic constants are read from the stresses, in the ground state's own method and magnetic order. The moduli are Hill's means for a dense polycrystal at 0 K. They say how a perfect crystal gives at first, and nothing of when it yields or breaks. Our DFT code, VASP or ABINIT gives the forces and stresses, and our own scripts fit the constants to them. Outside our DFT code they also relax the atoms, and they correct VASP's stress for its cutoff."}, "notes": ["VASP strained the relaxed crystal, in AM05."], "caution": "Some of these results are doubtful; see the notes after them.", "structure": {"cell": {"a": 5.518}, "sites": [["Yb", "4a", 0, 0, 0], ["P", "4b", 0.5, 0.5, 0.5]], "relaxed_in": "AM05", "starting_structure": "a calculated one from the Materials Project"}, "values": {"bulk_modulus_in_GPa": 73, "shear_modulus_in_GPa": 43, "Young's_modulus_in_GPa": 108}, "notes_on_the_results": {"notes": ["Elastic constants in GPa (atoms relaxed under strains of about 2%): C₁₁ = 189, C₁₂ = 14.7, C₄₄ = 25.8.", "A polycrystal, by Hill's mean: bulk modulus 72.8 GPa, shear modulus 43.1 GPa, Young's modulus 108 GPa, Poisson's ratio 0.25. The crystal is so anisotropic that the mean is only a rough guide, since Reuss's and Voigt's bounds put the shear modulus between 35.9 and 50.3 GPa."]}, "run_times": {"this_calculation": ["The learned potential PET-OMat, finite-difference Hessian to precondition DFT's relaxation, 2 runs (2 atoms): 1 s each on 4 vCPUs (AMD EPYC).", "VASP, AM05 relaxation in a fixed cell for the elastic constants, 2 runs (2 atoms, 21×21×21 k-mesh, 1 step): 3.3 to 3.4 min each on 16 vCPUs (AMD EPYC).", "Together these used 1.8 vCPU-hours."]}}